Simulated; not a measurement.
{"formula": "Sr2Mg5Al5", "space_group": "Pmmm", "property": "Bader charges", "method": {"name": "r²SCAN, with Bader's analysis of the density", "program": "our DFT code", "known_error": "In our tests on over 100 crystals, our DFT code's and VASP's mean charges of an element differed by 0.01 e in the median, and by about 0.3 e at most, in perchlorates, where our DFT code's match a calculation with all the electrons."}, "notes": ["Sites are numbered by element in the order of the structure's list, and are given only where an element's atoms differ by 0.05 e or more.", "A Bader charge is not an oxidation state: in a salt it's usually smaller, and in an alloy it also counts how the atoms share the space.", "Our own script averages the atoms' charges, and gives any maximum of the density on a bond between two like atoms of a non-metal or metalloid to those atoms.", "Electrons between the atoms, as in an electride, count as an atom's unless the density has a maximum there."], "structure": {"cell": {"a": 4.679, "b": 5.873, "c": 10.248}, "sites": [["Sr", "1a", 0, 0, 0], ["Sr", "1g", 0, 0.5, 0.5], ["Mg", "1d", 0.5, 0, 0.5], ["Mg", "2q", 0, 0, 0.3251], ["Mg", "2r", 0, 0.5, 0.1651], ["Al", "1f", 0.5, 0.5, 0], ["Al", "4v", 0.5, 0.2484, 0.242]], "relaxed_in": "r²SCAN", "starting_structure": "a calculated one from the Alexandria database"}, "values": {"mean_charges_e": {"Sr": 1.27, "Mg": 1.23, "Al": -1.74}, "charges_of_unlike_sites_e": {"Mg1": 1.0, "Mg2": 1.18, "Mg3": 1.4, "Al1": -1.3, "Al2": -1.85}, "mean_basin_volumes_Å3": {"Sr": 21.7, "Mg": 9.7, "Al": 37.9}}, "ground_state": {"method": "r²SCAN", "program": "our DFT code", "energy_above_hull_meV_per_atom": 52, "magnetic_order": "none"}, "run_times": {"this_property": ["Our DFT code, r²SCAN single point with Bader charges (12 atoms, 336 k-points): 13 s on 16 vCPUs (Intel Xeon)."]}}